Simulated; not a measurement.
{"formula": "YMg2Cr3S8", "space_group": "R-3m", "property": "band gap and magnetic moments under pressure", "method": {"name": "r²SCAN, from cells of slightly less and more volume with the shape and atoms relaxed, at 0 K", "program": "dft", "known_error": "In our tests of r²SCAN on nine mostly stiff crystals without moments, the gap's dE/d ln V was on average 1.0 eV from the measured one and its dE/dP 7 meV per GPa, though a soft crystal's error per GPa can be many times that, and those tests say nothing of a magnet's slopes."}, "notes": ["The remaining notes are on the crystal's structure and ground state.", "r²SCAN can choose the wrong magnetic order, or give one to a crystal that really has none."], "caution": "Some of these results are doubtful; see the notes after them.", "values": {"gap_slope_with_pressure_meV_per_GPa": -1.3, "gap_slope_with_log_volume_eV": 0.1, "least_direct_gap_slope_with_log_volume_eV": 0.14, "log_moment_slope_with_log_volume": 0.37, "hydrostatic_bulk_modulus_GPa": 77.7}, "structure": {"cell": {"a": 7.322, "c": 18.297}, "sites": [["Y", "3a", 0, 0, 0], ["Mg", "6c", 0, 0, 0.3755], ["Cr", "9d", 0.5, 0, 0.5], ["S", "6c", 0, 0, 0.2374], ["S", "18h", 0.1587, 0.8413, 0.0961]], "relaxed_in": "r²SCAN", "starting_structure": "a calculated one from the Materials Project"}, "ground_state": {"method": "r²SCAN", "program": "dft", "energy_above_hull_meV_per_atom": 53, "band_gap_eV": 1.74, "magnetic_order": "antiferromagnetic"}, "notes_on_the_results": {"notes": ["With 2% less and more volume (steps of 0.02 in ln V), and the shape and atoms relaxed, in the same magnetic order, the pressure changes by +1.62 and −1.49 GPa, which is a bulk modulus of 77.7 GPa. Each 1% of volume changes a by 0.35% and c by 0.30%.", "The r²SCAN gap changes by −3 meV when squeezed and by +1 meV when stretched, so dE/d ln V is 0.10 eV and dE/dP is −1.3 meV per GPa. The two sides differ, so that slope is rough.", "The least direct gap changes by −3 meV when squeezed and by +2 meV when stretched, so its dE/d ln V is 0.14 eV and its dE/dP is −1.8 meV per GPa.", "The integral of the spin density's size, which is 0.74 μB per atom, changes by −0.72% when squeezed and by +0.75% when stretched, so d ln m/d ln V is 0.37.", "A slope of under 1 eV in the volume is within the method's error, so even its sign is unsure.", "The remaining notes are on the crystal's structure and ground state.", "Without a U, the gap in r²SCAN of a compound with moments on an open d shell can be several times too narrow."]}, "run_times": {"this_property": ["r²SCAN relaxation in a fixed cell, 5 runs (28 atoms, 75 k-points, spin-polarised): from 20 s (2 steps) to 42 s (4 steps) on 16 vCPUs (AMD EPYC), summing to 2.5 min.", "r²SCAN single point with band energies, 3 runs (28 atoms, 75 k-points, bands at 12 k-points, spin-polarised): 18 to 21 s each on 16 vCPUs (AMD EPYC), summing to 57 s.", "Together these used 55 vCPU-minutes."]}}